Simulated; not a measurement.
{"formula": "CuPtCl4", "space_group": "C2/c", "property": "Bader charges", "method": {"name": "r²SCAN+U+rVV10 (U = 3 eV on Cu), with Bader's analysis of the density", "program": "our DFT code", "known_error": "In our tests on over 100 crystals, our DFT code's and VASP's mean charges of an element differed by 0.01 e in the median, and by about 0.3 e at most, in perchlorates, where our DFT code's match a calculation with all the electrons."}, "notes": ["A Bader charge is not an oxidation state: in a salt it's usually smaller, and in an alloy it also counts how the atoms share the space.", "Our own script averages the atoms' charges, and gives any maximum of the density on a bond between two like atoms of a non-metal or metalloid to those atoms.", "The values leave out spin–orbit coupling.", "The remaining notes are on the crystal's structure and ground state.", "The ground state's two gaps alone don't show whether spin–orbit coupling has inverted the bands.", "In our tests on five chlorides and bromides, the gap in r²SCAN with a U was up to 1.5 eV too narrow.", "r²SCAN+U+rVV10 can choose the wrong magnetic order, or give one to a crystal that really has none.", "Where Cu is beyond divalent, the gap and the moments can be false: r²SCAN with a U gave both to LaCuO₃, whose films are paramagnetic metals (Wang et al., arXiv:2504.07369, 2025)."], "caution": "The crystal's structure or ground state is in some doubt; see the notes after the results.", "values": {"mean_charges_e": {"Cu": 1.0, "Pt": 0.65, "Cl": -0.41}, "mean_basin_volumes_Å3": {"Cu": 10.7, "Pt": 20.5, "Cl": 26.3}}, "structure": {"cell": {"a": 9.123, "b": 8.247, "c": 7.411, "beta": 96.64}, "sites": [["Cu", "4e", 0, -0.008, 0.25], ["Pt", "4c", 0.25, 0.25, 0], ["Cl", "8f", 0.0021, 0.2121, 0.0105], ["Cl", "8f", 0.2482, 0.0275, 0.8114]], "relaxed_in": "r²SCAN+U+rVV10 (U = 3 eV on Cu)", "starting_structure": "a calculated one from the Alexandria database"}, "ground_state": {"method": "r²SCAN+U+rVV10", "program": "our DFT code", "energy_above_hull_meV_per_atom": 59, "magnetic_order": "antiferromagnetic"}, "notes_on_the_results": {"notes": ["The remaining notes are on the crystal's structure and ground state.", "The crystal's relaxation moved far from the starting structure."]}, "run_times": {"this_property": ["Our DFT code, r²SCAN+U+rVV10 single point with Bader charges (24 atoms, 160 k-points, spin-polarised): 5.0 min on 16 vCPUs (Intel Xeon)."]}}